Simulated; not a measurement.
{"formula": "ThTi2O6", "space_group": "C2/c", "property": "Seebeck coefficient against doping and temperature", "of": {"carriers": "holes"}, "method": {"name": "Boltzmann equation at a constant relaxation time, on r²SCAN's bands with spin–orbit coupling", "program": "The DFT code and BoltzTraP2 26.3.1", "known_error": "In our only tests with gaps over 1 eV in r²SCAN, on three oxides and TiCoSb, whose gaps reach 2.2 eV, it fell short of all 14 measured coefficients, typically by a third."}, "notes": ["BoltzTraP2 interpolated the bands from 194 k-points that symmetry leaves distinct, and misses further points near the edges by about 2 meV.", "Each mass is that of one parabolic band with as many holes and the same conductivity or Seebeck coefficient.", "The values without an axis are for grains of all orientations side by side. In so low a symmetry the axes are the conductivity's principal ones, which are found anew at each doping and temperature.", "While one sign of carrier conducts, the coefficient depends on how the relaxation time changes with energy, and not on its length. The second set of values has scattering in proportion to the density of states, which in doped crystals missed measurements by more, nearly always falling short, and sometimes had the wrong sign.", "Doping only moves the Fermi level in the static crystal's bands, which is crude at 10²¹ per cm³. Phonon drag and polarons are left out, and whether the crystal can be so doped or so heated isn't calculated.", "The remaining notes are on the crystal's structure and ground state.", "In a wide-gap oxide of Ti, V, Nb, Ta, Mo or W, the gap in r²SCAN is typically 0 to 15% below the measured edge of absorption, by our tests."], "caution": "Some of these results are doubtful; see the notes after them.", "structure": {"cell": {"a": 10.824, "b": 8.594, "c": 5.199, "beta": 115.1}, "sites": [["Th", "4e", 0, 0.1904, 0.25], ["Ti", "8f", 0.2308, 0.4182, 0.9409], ["O", "8f", 0.1369, 0.0413, 0.6524], ["O", "8f", 0.1406, 0.2577, 0.0317], ["O", "8f", 0.1395, 0.411, 0.5326]], "relaxed_in": "r²SCAN", "starting_structure": "a measured one from the Crystallography Open Database"}, "values": {"net_doping_per_cm3": [1e+18, 1e+19, 1e+20, 1e+21], "seebeck_coefficient_microvolt_per_K": {"300 K": [746, 547, 350, 162], "600 K": [811, 612, 414, 217], "900 K": [843, 645, 446, 248]}, "seebeck_coefficient_with_scattering_by_density_of_states_microvolt_per_K": {"300 K": [700, 502, 307, 137], "600 K": [782, 584, 386, 191], "900 K": [817, 618, 420, 222]}, "seebeck_coefficient_by_axis_microvolt_per_K": {"best conducting": {"300 K": [746, 548, 351, 160], "600 K": [805, 607, 408, 210], "900 K": [837, 639, 440, 242]}, "second": {"300 K": [752, 553, 356, 165], "600 K": [808, 610, 411, 212], "900 K": [838, 640, 441, 242]}, "third": {"300 K": [734, 536, 339, 161], "600 K": [828, 630, 432, 239], "900 K": [864, 665, 467, 269]}}, "conductivity_over_relaxation_time_1e18_per_ohm_m_s": {"300 K": [0.0071, 0.071, 0.7, 6.3], "600 K": [0.0055, 0.055, 0.54, 5.1], "900 K": [0.0043, 0.043, 0.43, 4.1]}, "conductivity_over_relaxation_time_by_axis_1e18_per_ohm_m_s": {"best conducting": {"300 K": [0.011, 0.11, 1.1, 10], "600 K": [0.0084, 0.084, 0.83, 7.8], "900 K": [0.0064, 0.064, 0.64, 6.1]}, "second": {"300 K": [0.0059, 0.059, 0.59, 5.4], "600 K": [0.0046, 0.046, 0.46, 4.3], "900 K": [0.0036, 0.036, 0.36, 3.4]}, "third": {"300 K": [0.0042, 0.042, 0.41, 3.5], "600 K": [0.0034, 0.034, 0.34, 3.2], "900 K": [0.0029, 0.029, 0.29, 2.8]}}, "fermi_level_below_the_valence_band_top_eV": {"300 K": [-0.16, -0.1, -0.04, 0.03], "600 K": [-0.38, -0.26, -0.14, -0.02], "900 K": [-0.62, -0.44, -0.26, -0.08]}, "conductivity_mass_in_electron_masses": {"300 K": [4.0, 4.0, 4.0, 4.4], "600 K": [5.2, 5.2, 5.2, 5.5], "900 K": [6.5, 6.5, 6.6, 6.9]}, "seebeck_mass_in_electron_masses": {"300 K": [7.0, 7.0, 7.0, 6.8], "600 K": [5.8, 5.8, 5.8, 5.6], "900 K": [5.0, 5.0, 5.0, 4.8]}, "highest_power_factor_over_relaxation_time_1e10_W_per_m_K2_s": {"300 K": 17, "600 K": 24, "900 K": 25}, "doping_at_that_power_factor_per_cm3": {"300 K": 9e+20, "600 K": 1e+21, "900 K": 1e+21}, "seebeck_coefficient_at_that_power_factor_microvolt_per_K": {"300 K": 170, "600 K": 217, "900 K": 248}, "gap_of_these_bands_eV": 3.63}, "ground_state": {"method": "r²SCAN", "program": "dft", "energy_above_hull_meV_per_atom": 2, "magnetic_order": "none"}, "notes_on_the_results": {"notes": ["The bands have a gap of 3.63 eV, against a gap of 3.66 eV without spin–orbit coupling. r²SCAN puts empty f bands too low and filled ones too high, so these results would be unreliable if the narrow f bands of Th lay near a band edge, which this calculation doesn't tell.", "Within 0.3 eV of their top, the valence bands have maxima at a point near k = (0.9, 0, −0.21) (2 valleys), at a point near k = (0.15, 0.02, −0.01) (2 valleys, 0.08 eV lower), at the zone-boundary point k = (0.5, 0.5, −0.5) (2 valleys, 0.08 eV lower) and at Γ (one valley, 0.13 eV lower). Here k is in the reciprocal axes of the conventional cell. Valleys with a barrier of under 15 meV between them count as one.", "The highest power factor is sought among the dopings of 10¹⁷ to 10²¹ per cm³ that give the coefficient the carriers' own sign, and leave the Fermi level within 0.5 eV of the gap. At 600 and 900 K it is still rising at one of those limits."]}, "run_times": {"this_property": ["r²SCAN+SOC single point with band energies, 2 runs (18 atoms, 45 k-points): 28 s (bands at 56 k-points) and 65 s (bands at 178 k-points) on 16 vCPUs (AMD EPYC).", "BoltzTraP2, band interpolation and Boltzmann transport (18 atoms, 25 bands, 194 irreducible k-points): 10 s on 4 vCPUs (Intel Xeon).", "BoltzTraP2, band interpolation and search for valleys (18 atoms, 25 bands, 194 irreducible k-points): 3 s on 4 vCPUs (Intel Xeon).", "Together these used 26 vCPU-minutes."]}}